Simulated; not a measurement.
{"formula": "Sc3OS", "space_group": "Cmcm", "property": "optical response and colour of a metal", "method": {"name": "r²SCAN", "program": "dft", "known_error": "In our tests on 21 metals, its reflectance near 633 nm missed the measured one by 4 percentage points in the median, but by 19 to 28 in copper, TiN and AuAl₂, and in an earlier test by 38 in VN."}, "notes": ["The spectrum is that of independent particles, without local fields or spin–orbit coupling. The free electrons' damping isn't calculated, but taken as 0.1 eV. The transitions between bands are smeared by 0.1 eV, and their lifetimes, which would smooth peaks and dips, are left out.", "A reflectance is a flat surface's at normal incidence, and the colour is that of its mirror reflection in daylight. They and ε are means over polarisations. The film is free-standing and has that mean ε, and the sunlight is AM1.5G. The sphere is far smaller than the wavelength, and a value for a range is a mean over photon energy.", "The lowest plasmon is taken as the first energy at which ε₁ rises through zero with an ε₂ under 2, or under 5 if that zero is sharp. The strongest peak of energy loss can lie far higher. Over 8 eV ε₁ often grazes zero, so the plasmon can be many eV wide, and another zero could have counted. Its energy hasn't been tested against measurement."], "structure": {"cell": {"a": 3.329, "b": 19.465, "c": 5.064}, "sites": [["Sc", "4c", 0, 0.0415, 0.25], ["Sc", "4c", 0, 0.1941, 0.25], ["Sc", "4c", 0, 0.3977, 0.25], ["O", "4c", 0, 0.6204, 0.25], ["S", "4c", 0, 0.7962, 0.25]], "relaxed_in": "r²SCAN", "starting_structure": "a calculated one from the Alexandria database"}, "values": {"unscreened_plasma_energy_of_free_electrons_eV": 2.87, "least_unscreened_plasma_energy_over_polarisations_eV": 2.39, "polarisation_of_plasmon_and_onset": "along a", "lowest_plasmon_eV": 16.55, "interband_onset_eV": null, "reflectance_percent": {"450 nm": 35, "550 nm": 47, "633 nm": 50, "650 nm": 50}, "permittivity_at_633_nm": {"ε1": -0.75, "ε2": 12}, "interband_ε2": {"0.5 eV": 29, "0.75 eV": 30, "1 eV": 28, "1.25 eV": 18, "1.5 eV": 16, "2 eV": 12, "3 eV": 5.5, "5 eV": 5.2}, "plasmonic_quality_−ε1/ε2_at_633_nm": 0.06, "colour_CIELAB": {"L*": 74, "a*": -3, "b*": 12, "C*": 12}, "sunlight_absorbed_by_an_opaque_piece_percent": 50, "daylight_through_a_10_nm_film_percent": 40, "width_of_hyperbolic_range_eV": 0.0, "absorption_of_a_small_sphere_in_water_um2_per_um3": {"400 to 700 nm": 30, "700 to 1350 nm": 7.3}, "mean_interband_ε2_from_800_to_2500_nm": 24}, "ground_state": {"method": "r²SCAN", "program": "dft", "energy_above_hull_meV_per_atom": 77, "magnetic_order": "none"}, "notes_on_the_results": {"notes": ["The free electrons' plasma energy is 2.87 eV (3.4 along a, 2.7 along b and 2.4 along c). The plasmon is given for light polarised along a, where the crystal conducts best. That polarisation's ε₁ first rises through zero at 1.02 eV, but with an ε₂ of 10 that is too damped to count as a plasmon. The lowest zero that is sharp, or has little loss, is the plasmon at 16.55 eV.", "Up to 8 eV, the mean ε₂ of the transitions between bands has local peaks of 30 at 0.8 eV, 5.5 at 5.1 eV and 5.8 at 6.7 eV. For light polarised along a, the ε₂ of the transitions between bands is already over 1 at 0.3 eV, the lowest energy that is looked at, so no onset is given. A clear window, in which it stays under 1 just above the plasmon, is looked for only where the plasmon lies under 5 eV.", "At 633 nm, by axis, ε is 5.4 + 13i along a, −5.1 + 8.8i along b and −2.6 + 13i along c. Depending on the polarisation, it reflects 42% along a, 56% along b and 51% along c, a contrast of 13 points by the unrounded values.", "Between 0.5 and 5 eV, a small sphere of it in water absorbs with its most prominent peak at 2.68 eV, where its cross-section for each volume is 42 μm² per μm³ and ε is −1.9 + 4.7i for the polarisation that absorbs most. The sphere's plasmon needs ε₁ near −3.5 and a small ε₂.", "From 0.36 eV to 2.22 eV, ε₁ is negative for one polarisation and positive for another, and that is the widest of several such stretches. But to count as hyperbolic it has to be larger in size than ε₂ in both, and no such range is 0.05 eV wide. Within that stretch it comes nearest at 1.54 eV, where ε is 6.6 + 12i along a, −11 + 18i along b and −0.03 + 18i along c."]}, "run_times": {"this_property": ["r²SCAN single point with independent-particle optics (10 atoms, 450 k-points, 225-point k-mesh for the optics, 127 bands, k·p interpolation between the k-points): 80 s on 4 vCPUs (AMD EPYC)."]}}